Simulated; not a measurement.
{"property": "binding energies and charge levels of a defect pair", "host": "β-Ga₂O₃", "formula": "Ga2O3", "space_group": "C2/m", "defect": "Fe on a site of Ga next to an interstitial H", "symbol": "Fe_Ga–H_i", "method": "The defects' values and the gaps are calculated by DFT, and not measured. The main ones are the hybrid HSE06's, with PBE0's and r²SCAN's beside them where those were obtained. The program is the DFT code, a plane-wave PAW code, at 420 eV, with one mean-value k-point in each supercell. In every functional the cell is held at r²SCAN's lattice, and the host's sites and the distances between them are r²SCAN's. At each charge r²SCAN relaxed many starts in the small cell (sites, bonds made or broken, spins and random moves), and the best of those in the main cell. HSE06 then relaxed the best few at the charges that might be stable, with further starts where a carrier might settle on one atom. PBE0, whose gap is wider, relaxed HSE06's lowest states again. Charged cells have Kumagai and Oba's correction (Phys. Rev. B 89, 195205), by our own code, with the static permittivity. Band edges are the perfect crystal's in the same functional, a hybrid's from a coarse mesh plus r²SCAN's change to a fine one, and they aren't shifted to the measured gap. As a check of the size, r²SCAN's lowest structures were relaxed again in the large cell. There is no spin–orbit coupling, dispersion term or vibrational energy. Each run's spin is collinear and fixed. Open shells with no net spin were tried only on dangling bonds in a covalent crystal, or where some moments had turned over by themselves. Holes on separate anions were mostly tried only with parallel spins, so their net spin is undecided.", "known_error": "Against 60 measured levels of pairs, most of them in Si and none a deep one in an oxide, this method's HSE06 missed by 0.09 eV on average and by at most 0.42, so close levels or spins may be in the wrong order, and 14 of the 60 came out metastable or at or beyond a band's edge. Against 18 measured binding energies HSE06 missed by 0.21 eV on average and by at most 0.74, nearly always binding too strongly. Other functionals' values weren't checked against measurements. Levels in wide-gap oxides and nitrides are probably less sure, since they move with the share of exact exchange. The large cell moved about 95% of r²SCAN's levels and bindings by 0.09 eV or less, though it tends to move a layered host's further. Searching 61 defects again, with three times the random moves, found a lower state in HSE06 for 5 of them, by 0.2 to 0.5 eV, and at 7 of 183 stable charges.", "definitions": "The two parts are nearest neighbours of their kinds of site, and an interstitial lies beside its partner or on an atom beside it. A binding energy is the separate parts' energy less the pair's, so it's positive where they attract. At a fixed charge the parts share it in the cheapest way that their counted states allow, which may leave a hole (h⁺) or an electron (e⁻) to the crystal. At a given Fermi level each has its own stable charge, and electrons come and go at that level. A neutral defect is the lowest of its neutral state and its charged ones with their carriers given to the crystal, at the band's edge or self-trapped. Each charge has the lowest sites, shape and spin that were found for it, so a level may join states on unlike sites. Levels are thermodynamic. Stable charges, structures and unlabelled values are HSE06's. A level at or just beyond an edge is of a localised state, and may lie inside the real gap, above all where HSE06's is too narrow. Another functional's values are for the same charges, from its own valence band, and may lie outside its own gap. They're left out where no such state was obtained in it, or its lowest isn't counted. A state isn't counted if a carrier has over 30% of its weight spread on the far half of the atoms, so shallow, hydrogen-like levels are missing, and such a donor or acceptor shows as charged across the gap. Nor is one in which the host breaks down at an extreme charge, by joining its anions with more holes than the parts bring or by further atoms leaving their sites, though most that have a milder charge's shape do count, as do most pairs with v_O at +2. Such states weren't searched in full. A state's energy is its cell's less the perfect cell's, with its electrons exchanged at the valence band's top and no reservoir for its atoms. Its nearest atoms are in Å from its middle. An atom's moment is the spin in its share of the cell, which can be a neighbour's dangling bond's. A small v is a vacancy.", "notes_with_values_in_HSE06_unless_they_name_another_method": ["Some of these results are doubtful; see the notes after them."], "band_gap_eV": {"HSE06": 4.18, "PBE0": 4.9, "r2SCAN": 3.03}, "binding_energies": {"at_fixed_charge": [{"reaction": "Fe_Ga(+1) + H_i(+1) → Fe_Ga–H_i(+2)", "binding_eV": {"HSE06": -0.31, "PBE0": -0.31, "r2SCAN": -0.39, "r2SCAN_in_the_large_cell": -0.41}}, {"reaction": "Fe_Ga(0) + H_i(+1) → Fe_Ga–H_i(+1)", "binding_eV": {"HSE06": 0.02, "PBE0": 0.02, "r2SCAN": 0.04, "r2SCAN_in_the_large_cell": 0.04}}, {"reaction": "Fe_Ga(-1) + H_i(+1) → Fe_Ga–H_i(0)", "binding_eV": {"HSE06": 0.7, "PBE0": 0.7, "r2SCAN": 0.66, "r2SCAN_in_the_large_cell": 0.64}}], "by_fermi_level_in_HSE06": [{"fermi_level": "the host's own trapped hole's", "reaction": "Fe_Ga(+1) + H_i(+1) → Fe_Ga–H_i(+2)", "binding_eV": {"HSE06": -0.31}}, {"fermi_level": "mid-gap", "reaction": "Fe_Ga(0) + H_i(+1) → Fe_Ga–H_i(+1)", "binding_eV": {"HSE06": 0.02}}, {"fermi_level": "the conduction band's bottom", "reaction": "Fe_Ga(-1) + H_i(+1) → Fe_Ga–H_i(0)", "binding_eV": {"HSE06": 0.7}}], "between_neutral_defects_in_HSE06": {"binding_eV": {"HSE06": 1.09}, "with_their_carriers_in_the_crystal": ["H_i(+1)"]}}, "stable_charges_in_HSE06": [2, 1, 0], "charge_transition_levels": [{"transition": "(+2/+1)", "above_valence_band_eV": {"HSE06": 0.31, "PBE0": 0.69, "r2SCAN": 0.16, "r2SCAN_in_the_large_cell": 0.14}, "below_conduction_band_in_HSE06_eV": 3.87}, {"transition": "(+1/0)", "above_valence_band_eV": {"HSE06": 3.12, "PBE0": 3.49, "r2SCAN": 2.57, "r2SCAN_in_the_large_cell": 2.58}, "below_conduction_band_in_HSE06_eV": 1.07}], "parts_alone": {"Fe_Ga": {"stable_charges_in_HSE06": [1, 0, -1], "charge_transition_levels": [{"transition": "(+1/0)", "above_valence_band_eV": {"HSE06": 0.64, "PBE0": 1.02, "r2SCAN": 0.58, "r2SCAN_in_the_large_cell": 0.58}, "below_conduction_band_in_HSE06_eV": 3.54}, {"transition": "(0/-1)", "above_valence_band_eV": {"HSE06": 3.79, "PBE0": 4.17, "r2SCAN": 3.19, "r2SCAN_in_the_large_cell": 3.18}, "below_conduction_band_in_HSE06_eV": 0.39}]}, "H_i": {"stable_charges_in_HSE06": [1], "charge_transition_levels": [], "levels_at_or_just_beyond_an_edge_in_HSE06": [{"transition": "(+1/-1)", "above_valence_band_eV": {"HSE06": 4.4, "PBE0": 4.79, "r2SCAN": 3.47, "r2SCAN_in_the_large_cell": 3.46}, "below_conduction_band_in_HSE06_eV": -0.21, "below_conduction_band_in_PBE0_eV": 0.12}]}}, "states": [{"method": "HSE06", "charge": 2, "stable_for_fermi_levels_eV": [0.0, 0.31], "net_spin_μB": 4, "structure": "One H lies between the sites, with 1 O at 1.04 Å. One Fe lies on a 6-fold site of Ga, with 6 O at 1.81 to 2.18 Å. Those two atoms are 2.47 Å apart. Its largest moments, in μB, are 3.58 on Fe and 0.15 on O.", "energy_eV": {"HSE06": -714.182}, "of_which_Kumagai_Oba_correction_eV": 0.646, "nearest_atoms": ["H -1.17 0.00 0.41", "Fe 1.17 0.00 -0.41", "O -1.00 0.00 -0.62", "O -1.38 0.00 1.83", "O 1.35 1.39 -1.56", "O 1.35 -1.39 -1.56", "O 0.91 -1.42 0.91", "O 0.91 1.42 0.91", "O 3.05 0.00 0.25", "Ga -1.94 -1.60 -1.11", "Ga -1.95 1.60 -1.10", "O -3.18 -1.52 0.25", "O -3.19 1.52 0.26", "Ga -0.40 -1.53 2.29", "Ga -0.41 1.53 2.29", "Ga -3.41 0.00 1.68"], "next_state_found": {"method": "HSE06", "higher_by_eV": {"HSE06": 0.03}, "net_spin_μB": 4, "structure": "One H lies between the sites, with 1 O at 0.96 Å. One Fe lies on a 6-fold site of Ga, with 6 O at 1.85 to 2.12 Å. Those two atoms are 2.82 Å apart. Its largest moments, in μB, are 3.66 on Fe and 0.17 on O."}}, {"method": "HSE06", "charge": 1, "stable_for_fermi_levels_eV": [0.31, 3.12], "net_spin_μB": 5, "structure": "One H lies between the sites, with 1 O at 1.05 Å. One Fe lies on a 6-fold site of Ga, with 6 O at 1.92 to 2.16 Å and 1 H at 2.49 Å. Those two atoms are 2.49 Å apart. Its largest moments, in μB, are 4.28 on Fe, 0.16 on O, 0.16 on O and 0.13 on O.", "energy_eV": {"HSE06": -713.871}, "of_which_Kumagai_Oba_correction_eV": 0.186, "nearest_atoms": ["H -1.16 0.00 0.45", "Fe 1.16 0.00 -0.45", "O -1.00 0.00 -0.58", "O -1.40 0.00 1.85", "O 1.34 -1.53 -1.59", "O 1.34 1.53 -1.59", "O 2.99 0.00 0.27", "O 0.88 -1.53 1.00", "O 0.88 1.53 1.00", "Ga -1.96 1.60 -1.07", "Ga -1.96 -1.60 -1.07", "Ga -0.43 -1.55 2.31", "Ga -0.43 1.55 2.31", "O -3.22 -1.51 0.28", "O -3.22 1.52 0.28", "Ga -3.43 0.00 1.70"], "next_state_found": {"method": "HSE06", "higher_by_eV": {"HSE06": 0.03}, "net_spin_μB": 5, "structure": "One Fe lies on a 6-fold site of Ga, with 6 O at 1.93 to 2.19 Å. One H lies between the sites, with 1 O at 0.97 Å. Those two atoms are 2.73 Å apart. Its largest moments, in μB, are 4.30 on Fe, 0.15 on O, 0.13 on O, 0.12 on O and 0.10 on O."}}, {"method": "HSE06", "charge": 0, "stable_for_fermi_levels_eV": [3.12, 4.18], "net_spin_μB": 4, "structure": "One Fe lies on a 6-fold site of Ga, with 6 O at 1.99 to 2.30 Å. One H lies between the sites, with 1 O at 0.98 Å. Those two atoms are 3.01 Å apart. Its largest moments, in μB, are 3.68 on Fe.", "energy_eV": {"HSE06": -710.755}, "of_which_Kumagai_Oba_correction_eV": 0, "nearest_atoms": ["Fe -0.68 1.07 0.81", "H 0.68 -1.07 -0.81", "O -0.20 -0.72 -0.56", "O 2.05 -1.95 -1.52", "O -2.63 1.01 0.41", "O -0.27 2.67 -0.40", "O 1.26 1.01 1.52", "O -0.83 2.68 2.25", "O -0.83 -0.62 2.21", "Ga -0.90 -0.49 -2.30", "Ga 2.63 -2.02 0.24", "Ga -0.72 -2.09 0.90", "O 1.23 -2.03 1.48", "O 2.10 1.02 -1.57", "Ga 2.46 -0.47 -2.76", "O 0.54 -0.49 -3.46"], "next_state_found": {"method": "HSE06", "higher_by_eV": {"HSE06": 0.16}, "net_spin_μB": 4, "structure": "One H lies between the sites, with 1 O at 1.02 Å. One Fe lies on a 6-fold site of Ga, with 6 O at 2.01 to 2.23 Å and 1 H at 2.46 Å. Those two atoms are 2.46 Å apart. Its largest moments, in μB, are 3.68 on Fe."}}, {"method": "HSE06", "charge": -1, "stable_for_fermi_levels_eV": null, "net_spin_μB": 3, "structure": "One H lies between the sites, with 1 Fe at 1.49 Å, 4 O at 1.98 to 2.32 Å and 1 Ga at 2.03 Å. One Fe lies on a 4-fold site of Ga, with 1 H at 1.49 Å and 4 O at 1.87 to 1.99 Å. Those two atoms are 1.49 Å apart. Its largest moments, in μB, are 2.98 on Fe and -0.17 on H.", "energy_eV": {"HSE06": -705.143}, "of_which_Kumagai_Oba_correction_eV": 0.127}], "search": {"charges_tried": [-1, 0, 1, 2, 3, 4], "r2SCAN_relaxations_in_the_small_cell": 413, "r2SCAN_relaxations_in_the_main_cell": 46, "HSE06_relaxations": 20}, "host_crystal": {"lattice": "relaxed in r²SCAN", "primitive_cell_Å": ["0.0000 3.0389 0.0000", "-1.3883 0.0000 5.6397", "6.1273 -1.5195 0.0024"], "atoms_Å": ["Ga 0.7000 0.0000 1.6630", "Ga 4.0390 1.5195 3.9792", "Ga 3.9246 0.0000 1.0480", "Ga 0.8144 1.5195 4.5941", "O 1.1667 0.0000 3.4363", "O 3.5723 1.5195 2.2059", "O 2.0360 0.0000 0.3591", "O 2.7030 1.5195 5.2830", "O 5.0319 0.0000 4.2674", "O -0.2929 1.5195 1.3748"], "static_permittivity_in_r2SCAN_xx_yy_zz": [10.2, 10.4, 12.2], "supercells": {"small": {"atoms": 80, "nearest_image_Å": 9.5}, "main": {"atoms": 170, "nearest_image_Å": 12.6, "matrix": [[-2, -2, -1], [-4, 1, 0], [1, -1, -2]], "k_point": [0.23, -0.188, -0.083]}, "large": {"atoms": 340, "nearest_image_Å": 16.3}}}, "notes_on_the_results": {"notes_with_values_in_HSE06_unless_they_name_another_method": ["Fe_Ga(+1) has another spin within 0.1 eV, so its spin is undecided.", "In HSE06 the host traps a hole by itself, 0.24 eV from the band's edge, so a further one that a defect holds no more than 0.05 eV deeper isn't counted."]}, "run_times": ["search of many r²SCAN relaxations, four at a time, in the small cell, 9 runs (80 to 81 atoms): 878 to 4,057 s each on 16 vCPUs (AMD EPYC).", "r²SCAN relaxation, in the main cell, 47 runs: 52 to 456 s each on 8 vCPUs (AMD EPYC, Intel Xeon).", "HSE06 band edges, in the primitive cell (10 atoms): 16 s on 32 vCPUs (AMD EPYC).", "r²SCAN band edges, in the primitive cell, 2 runs (10 atoms): 4 to 44 s each on 32 vCPUs (AMD EPYC).", "HSE06 relaxation, in the main cell, 21 runs: 7 to 23 s each on one H100.", "r²SCAN relaxation, in the large cell: 58 s on 32 vCPUs (AMD EPYC).", "r²SCAN relaxation, in the large cell, 4 runs: 10 to 14 s each on one H100.", "PBE0 relaxation, in the main cell, 5 runs: 7 to 14 s each on one H100.", "PBE0 band edges, in the primitive cell (10 atoms): 13 s on 32 vCPUs (AMD EPYC)."]}